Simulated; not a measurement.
{"material": "perovskite LaYO₃, stress-free", "wanted": "its permittivity, soft modes and gap, as a capacitor's dielectric", "series": ["perovskite LaMO₃, stress-free: M changes"], "method": "Plane-wave PAW DFT in VASP 6.6.1 (a patched build, r10), at 0 K and without spin, in a neutral periodic cell, La₄Y₄O₁₂. It has a cutoff of 600 eV, mostly the GW potentials, a correction for Pulay stress, and 16 k-points, moved a quarter of a step off Γ. The learned potential PET-MAD searched for distortions from 34 shaken starts, and PBEsol relaxed its lowest minimum. Each functional relaxed the atoms and the lattice itself, and went on downhill wherever a vibration at Γ was unstable, alone or with a strain, whose stiffness was taken from the learned potential. So only distortions with this cell's period were tried. Force constants are by central differences: along all 57 directions in PBEsol, and along the soft and polar ones (12 in r²SCAN+rVV10 and 13 in the LDA) in the others, with PBEsol's between the rest. Optical permittivities and Born charges are by perturbation theory, which VASP doesn't have for meta-GGAs. So each permittivity that is labelled r²SCAN+rVV10 has that functional's structure and forces, but PBEsol's optical part and Born charges on that structure. For fields of 1 MV/cm, the atoms are relaxed at fixed strain under the field's forces on their zero-field Born charges, with the symmetry that the field leaves. Gaps are on a finer mesh through Γ. A hybrid's is for the r²SCAN+rVV10 structure, as PBEsol's gap there plus the hybrid's change from it on a coarse mesh. The dielectric-dependent hybrid is PBE0 with its share of exact exchange set to 1 over PBEsol's mean optical permittivity there.", "definitions": "Permittivities are relative and at fixed strain, for one domain with classical ions at 0 K, and have no part from moving walls, hopping defects or carriers. a, b and c are the conventional axes of the ideal perovskite structure, as this cell deforms them. Where it shears them, values along a, b and c are along the three perpendicular directions that lie nearest to them. A mean is a third of the trace. A numerical range is for every force constant being 0.1 eV/Å² stiffer or softer, and a permittivity is given as over a value where a direction that carries a dipole is too flat to resolve. The permittivity between two fields is the change in electric displacement over the change in field, each applied to the relaxed cell. An axis's soft mode is the lowest transverse vibration that gives at least a tenth of the ions' permittivity along it, or else the one that gives most. Where several give about a tenth, a slight change in the forces can change which that is. A negative frequency is an imaginary one. A polar distortion is one that allows a polarisation which the ions on their ideal sites wouldn't, and may be only a dopant's off-centring. Shifts are from the nearest ideal sites, less the anions' mean shift. Their polarisation has no part from the electrons, and includes that of the atoms that move around a dopant or vacancy, which isn't ferroelectricity. Space groups hold within 0.012 Å, and coordinations are Hoppe's effective ones. A cell's framework is the bonds of the cations on Y's sites, up to 1.3 times each one's mean length. The cell counts as its phase while it keeps most of the ideal framework's bonds, gains few others, and keeps roughly its shape, so it may be tilted, distorted, or rebuilt around a dopant.", "known_errors": ["Against measurements, where the first method is judged by marks that were set beforehand. In these checks alone, a cell with any polar distortion counts as having a 1/ε of 0, since none of the measured crystals is ferroelectric.", "1/ε of zirconates, hafnates, scandates and like perovskites at room temperature, in r²SCAN+rVV10, PBEsol and the LDA: 22 values are off by a mean 10%, 13% and 11%, or with signs −2.5%, −8% and −2.3% (mark 20%). That passes.", "1/ε between undoped oxides or their axes, in r²SCAN+rVV10, PBEsol and the LDA: 20 changes are off by 23%, 24% and 26% of their mean size (mark 50%); the sign is right in 20, 20 and 20 of 20 (mark 80%). That passes. Scored again afterwards, with each polar cell's own permittivity: 20 changes are off by 24%, 26% and 26% of their mean size; the sign is right in 20, 19 and 20 of 20.", "The permittivity in a field has no check against measurements for such oxides.", "Undoped oxides' soft modes at room temperature, in r²SCAN+rVV10, PBEsol and the LDA: 11 values are off by a mean 17%, 27% and 15%, or with signs −14%, −27% and −9% (mark 15%). That misses.", "Undoped oxides' lattice constants at room temperature, in r²SCAN+rVV10, PBEsol and the LDA: 12 values are off by a mean 0.2%, 0.3% and 1.2%, or with signs −0.2%, −0.3% and −1.2% (mark 0.5%). That passes.", "Undoped oxides' optical permittivity, which for the first method is PBEsol's on its structure, in r²SCAN+rVV10, PBEsol and the LDA: 7 values are off by a mean 15%, 16% and 15%, or with signs 15%, 16% and 15% (mark 10%). That misses.", "Undoped oxides' gaps, mostly optical ones, in HSE06, the dielectric-dependent hybrid, r²SCAN+rVV10, PBEsol and the LDA: 18 values are off by a mean 8%, 6%, 29%, 42% and 40%, or with signs −2.6%, 3.0%, −29%, −42% and −40% (mark 10%); 11 changes are off by 38%, 20%, 38%, 48% and 43% of their mean size (mark 50%); the sign is right in 10, 11, 10, 9 and 10 of 11 (mark 80%). That passes.", "A ferroelectric cell's permittivity is that of one frozen domain. So a dopant or strain that makes it more polar can lower it here, and yet raise it at room temperature, by bringing the Curie point nearer. No such permittivity has a check against measurements.", "A finer k-mesh moved a soft mode's force constant by up to 0.1 eV/Å² in rutile, anatase and SrTiO₃, which is about 3% of a permittivity of 100, and 30% of one of 1,000. Equivalent axes can differ by as much. Four cases were repeated whole on finer meshes, which moved their gaps by under 1%.", "In the first 63 repeats in Quantum ESPRESSO, with other potentials, PBEsol's 1/ε differed by a median 3%. Soft crystals differed more: KTaO₃'s permittivity was about 330 here and 2,500 there, and BaO's 109 and 75.", "The learned potential slightly favours polar forms. Of the first 135 cells that were searched again from another seed, two ended lower, by 1 and 4 meV per formula unit. "], "doubts": ["Some of these results are doubtful; see the notes after them."], "static_permittivity_along_a_b_c": {"r²SCAN+rVV10": [30.2, 30.2, 55.0], "PBEsol": [31.7, 31.7, 64.6], "LDA": [29.5, 29.5, 56.2]}, "mean_static_permittivity": {"r²SCAN+rVV10": 38.5, "PBEsol": 42.7, "LDA": 38.4}, "principal_static_permittivities": {"r²SCAN+rVV10": [28.5, 31.9, 55.0], "PBEsol": [30.2, 33.2, 64.6], "LDA": [28.0, 31.0, 56.2]}, "optical_permittivity_along_a_b_c": {"PBEsol on the r²SCAN+rVV10 structure": [4.73, 4.73, 4.49], "PBEsol": [4.74, 4.74, 4.48], "LDA": [4.76, 4.76, 4.49]}, "along c (the most polarisable axis in PBEsol)": {"static_permittivity's_numerical_range": {"r²SCAN+rVV10": [47.2, 67.7], "PBEsol": [53.5, 84.7], "LDA": [48.2, 69.1]}, "permittivity_between_fields_of_±1_MV_per_cm": {"r²SCAN+rVV10": 55.0, "PBEsol": 70.4, "LDA": 60.3}, "polarisation_gained_in_each_field_uC_per_cm2": {"r²SCAN+rVV10": [4.78, 4.78], "PBEsol": [6.14, 6.14], "LDA": [5.25, 5.25]}, "energy_stored_in_each_field_J_per_cm3": {"r²SCAN+rVV10": [2.39, 2.39], "PBEsol": [3.22, 3.22], "LDA": [2.74, 2.74]}}, "soft_mode_along_a_b_c_per_cm": {"r²SCAN+rVV10": [77, 77, 67], "PBEsol": [75, 75, 61], "LDA": [137, 137, 68]}, "its_share_of_the_ions'_permittivity": {"r²SCAN+rVV10": [0.1, 0.1, 0.8], "PBEsol": [0.1, 0.1, 0.82], "LDA": [0.28, 0.28, 0.81]}, "the_cell's_lowest_and_highest_optical_vibration_per_cm": {"PBEsol": [61, 604]}, "gap_eV": {"r²SCAN+rVV10": 5.0, "PBEsol": 4.4, "LDA": 4.34, "HSE06": 6.41, "dielectric-dependent hybrid": 6.8}, "dielectric-dependent_hybrid's_share_of_exact_exchange": 0.215, "space_group": {"r²SCAN+rVV10": "Pnma", "PBEsol": "Pnma", "LDA": "Pnma"}, "a_b_c_A": {"r²SCAN+rVV10": [4.225, 4.225, 4.245], "PBEsol": [4.202, 4.202, 4.235], "LDA": [4.173, 4.173, 4.192]}, "angles_deg": {"r²SCAN+rVV10": [90.0, 90.0, 92.0], "PBEsol": [90.0, 90.0, 91.9], "LDA": [90.0, 90.0, 91.9]}, "volume_per_formula_unit_A3": {"r²SCAN+rVV10": 75.74, "PBEsol": 74.71, "LDA": 72.95}, "mean_polar_shift_of_Y_along_a_b_c_A": {"r²SCAN+rVV10": [0.0, 0.0, 0.0], "PBEsol": [0.0, 0.0, 0.0], "LDA": [0.0, 0.0, 0.0]}, "mean_angle_at_the_anions_that_join_octahedra_deg": {"r²SCAN+rVV10": 139.2, "PBEsol": 138.9, "LDA": 139.0}, "what_explains_them_in_r²SCAN+rVV10": {"by_element": {"La": {"mean_bond_A": 2.457, "shortest_bond_A": 2.359, "coordination": 5.3, "largest_shift_A": 0.31, "mean_PBEsol_born_charge_along_a_b_c_e": [4.3, 4.3, 3.7]}, "Y": {"mean_bond_A": 2.257, "shortest_bond_A": 2.237, "coordination": 6.0, "largest_shift_A": 0.0, "mean_PBEsol_born_charge_along_a_b_c_e": [3.97, 3.97, 3.85]}, "O": {"largest_shift_A": 0.84, "mean_PBEsol_born_charge_along_a_b_c_e": [-2.76, -2.76, -2.52]}}, "framework's_bonds": {"ideal": 24, "lost": 0, "new": 0}, "valence_edge": {"over_the_mean_potential_at_the_oxygen_cores_eV": 121.35, "elements'_shares": {"O": 0.86, "Y": 0.08, "La": 0.06}}, "conduction_edge": {"over_the_mean_potential_at_the_oxygen_cores_eV": 126.34, "elements'_shares": {"La": 0.63, "Y": 0.34}}}, "second_code": {"method": "PBEsol in Quantum ESPRESSO 7.5, with PseudoDojo's norm-conserving potentials at 100 Ry, on VASP's PBEsol structure and k-points. It has its own optical permittivity, Born charges and forces, with the ions free only along VASP's responses to fields. A negative inverse means that this structure is unstable there.", "1000_over_each_principal_static_permittivity": {"VASP": [15.5, 30.1, 33.2], "Quantum ESPRESSO": [15.0, 29.9, 32.9]}, "mean_optical_permittivity": {"VASP": 4.65, "Quantum ESPRESSO": 4.63}, "its_pressure_less_VASP's_GPa": -0.2}, "wholly_in_r²SCAN+rVV10": {"method": "The same structure and force constants, with r²SCAN+rVV10's own optical permittivity and Born charges, from finite fields on a k-mesh of their own. In tests in PBEsol, such meshes made the optical permittivity 2 to 3% too low.", "static_permittivity_along_a_b_c": [29.3, 29.3, 53.8], "optical_permittivity_along_a_b_c": [4.33, 4.33, 4.11]}, "r²SCAN+rVV10_structure": {"cell_A": [[4.152, 4.152, 0.0], [4.298, -4.298, 0.0], [0.0, 0.0, -8.491]], "fractional_positions": {"La": "0.9847 0.0496 0.5000; 0.0153 0.9504 0.0000; 0.5153 0.5496 0.5000; 0.4847 0.4504 0.0000", "Y": "0.0000 0.5000 0.7500; 0.0000 0.5000 0.2500; 0.5000 0.0000 0.7500; 0.5000 0.0000 0.2500", "O": "0.1296 0.4407 0.5000; 0.8704 0.5593 0.0000; 0.1912 0.1932 0.8186; 0.3704 0.9407 0.5000; 0.1912 0.1932 0.1814; 0.6296 0.0593 0.0000; 0.3088 0.6932 0.8186; 0.3088 0.6932 0.1814; 0.6912 0.3068 0.6814; 0.8088 0.8068 0.6814; 0.6912 0.3068 0.3186; 0.8088 0.8068 0.3186"}}, "notes_on_the_results": {"doubts": ["In PBEsol a vibration that carries a dipole is so soft that the static permittivity along c (the most polarisable axis in PBEsol) is uncertain by more than 20%."]}, "run_times": ["a search with the learned potential PET-MAD, 3 runs (10 to 20 atoms): 36 to 85 s each on 16 vCPUs (AMD EPYC, Intel Xeon).", "PBEsol permittivity and Born charges by perturbation theory in Quantum ESPRESSO (20 atoms): 2,964 s on 16 vCPUs (AMD EPYC).", "PBEsol forces on displaced atoms in Quantum ESPRESSO, 3 runs (20 atoms): 695 to 850 s each on 16 vCPUs (AMD EPYC).", "a relaxation with the learned potential PET-MAD (20 atoms): 46 s on 8 vCPUs (AMD EPYC)."]}